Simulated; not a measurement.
{"formula": "ScAg6Al6", "space_group": "Immm", "property": "optical response and colour of a metal", "method": {"name": "r²SCAN", "program": "dft", "known_error": "In our tests on 21 metals, its reflectance near 633 nm missed the measured one by 4 percentage points in the median, but by 19 to 28 in copper, TiN and AuAl₂, and in an earlier test by 38 in VN."}, "notes": ["The spectrum is that of independent particles, without local fields or spin–orbit coupling. The free electrons' damping isn't calculated, but taken as 0.1 eV. The transitions between bands are smeared by 0.1 eV, and their lifetimes, which would smooth peaks and dips, are left out.", "A reflectance is a flat surface's at normal incidence, and the colour is that of its mirror reflection in daylight. They and ε are means over polarisations. The film is free-standing and has that mean ε, and the sunlight is AM1.5G. The sphere is far smaller than the wavelength, and a value for a range is a mean over photon energy. The dip is the lowest clear local minimum from 390 to 750 nm, and its place is only rough.", "r²SCAN puts the filled d bands of Ag too high, so any transitions from them begin too low, in a true metal by some tenths of an eV.", "The lowest plasmon is taken as the first energy at which ε₁ rises through zero with an ε₂ under 2, or under 5 if that zero is sharp. The strongest peak of energy loss can lie far higher. Over 8 eV ε₁ often grazes zero, so the plasmon can be many eV wide, and another zero could have counted. Its energy hasn't been tested against measurement."], "structure": {"cell": {"a": 5.324, "b": 8.941, "c": 9.266}, "sites": [["Sc", "2a", 0, 0, 0], ["Ag", "4g", 0, 0.3353, 0], ["Ag", "4i", 0, 0, 0.3443], ["Ag", "4j", 0.5, 0, 0.1877], ["Al", "4h", 0, 0.2693, 0.5], ["Al", "8k", 0.25, 0.25, 0.25]], "relaxed_in": "r²SCAN", "starting_structure": "a calculated one from the Alexandria database"}, "values": {"unscreened_plasma_energy_of_free_electrons_eV": 3.94, "least_unscreened_plasma_energy_over_polarisations_eV": 3.53, "polarisation_of_plasmon_and_onset": "along a", "lowest_plasmon_eV": 11.94, "interband_onset_eV": null, "reflectance_percent": {"450 nm": 62, "550 nm": 62, "633 nm": 64, "650 nm": 64}, "permittivity_at_633_nm": {"ε1": -8.0, "ε2": 29}, "dip_in_reflectance": {"wavelength_nm": 520, "reflectance_percent": 61}, "interband_ε2": {"0.5 eV": 90, "0.75 eV": 71, "1 eV": 49, "1.25 eV": 41, "1.5 eV": 35, "2 eV": 27, "3 eV": 16, "5 eV": 4.6}, "plasmonic_quality_−ε1/ε2_at_633_nm": 0.28, "colour_CIELAB": {"L*": 83, "a*": 2, "b*": 0, "C*": 2}, "sunlight_absorbed_by_an_opaque_piece_percent": 34, "daylight_through_a_10_nm_film_percent": 17, "width_of_hyperbolic_range_eV": 0.0, "absorption_of_a_small_sphere_in_water_um2_per_um3": {"400 to 700 nm": 12, "700 to 1350 nm": 3.9}, "mean_interband_ε2_from_800_to_2500_nm": 55}, "ground_state": {"method": "r²SCAN", "program": "dft", "energy_above_hull_meV_per_atom": 53, "magnetic_order": "none"}, "notes_on_the_results": {"notes": ["The free electrons' plasma energy is 3.94 eV (4.3 along a, 3.5 along b and 4.0 along c). The plasmon is given for light polarised along a, where the crystal conducts best. With the transitions between bands, the lowest plasmon lies at 11.94 eV, where that polarisation's ε₁ rises through zero and ε₂, with the free electrons' part, is 1.2.", "Up to 8 eV, the mean ε₂ of the transitions between bands has a local peak of 92 at 0.6 eV. For light polarised along a, the ε₂ of the transitions between bands is already over 1 at 0.3 eV, the lowest energy that is looked at, so no onset is given. A clear window, in which it stays under 1 just above the plasmon, is looked for only where the plasmon lies under 5 eV.", "At 633 nm, by axis, ε is −11 + 32i along a, −1.1 + 24i along b and −12 + 30i along c. Depending on the polarisation, it reflects 68% along a, 57% along b and 68% along c, a contrast of 11 points.", "The absorption of a small sphere of it in water has no strong, clear peak between 0.5 and 5 eV, but rises to 115 μm² per μm³ by 5 eV. The sphere's plasmon needs ε₁ near −3.5 and a small ε₂.", "From 0.32 eV to 0.57 eV, ε₁ is negative for one polarisation and positive for another, and that is the widest of several such stretches. But to count as hyperbolic it has to be larger in size than ε₂ in both, and no such range is 0.05 eV wide. Within that stretch it comes nearest at 0.40 eV, where ε is −29 + 102i along a, 26 + 106i along b and −23 + 104i along c."]}, "run_times": {"this_property": ["r²SCAN single point with independent-particle optics (13 atoms, 288 k-points, 144-point k-mesh for the optics, 144 bands, k·p interpolation between the k-points): 1.7 min on 4 vCPUs (AMD EPYC)."]}}